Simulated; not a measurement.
{"formula": "NbMnFeGa", "space_group": "F-43m", "property": "magnetic moments under pressure", "method": {"name": "r²SCAN, from cells of slightly less and more volume with the shape and atoms relaxed, at 0 K", "program": "dft", "known_error": "In our tests of r²SCAN on three strongly magnetic metals, the net moment's fall with pressure was within 12% of the measured one in two of them, but three times too small in YFe₂, and in 29 crystals whose d ln m/d ln V was 1 or more, another meta-GGA found no magnetic order in half, and typically differed by a factor of two in the rest."}, "notes": ["The remaining notes are on the crystal's structure and ground state.", "r²SCAN puts the magnetic metals Cr, Fe and Co too low in energy beside many of their compounds, so one that has been made can seem unstable, most of all where that element is among its competing phases.", "r²SCAN can give a metal moments that are too large, or that the real one lacks, and can choose the wrong order."], "values": {"log_moment_slope_with_log_volume": 0.98, "hydrostatic_bulk_modulus_GPa": 142}, "structure": {"cell": {"a": 6.123}, "sites": [["Nb", "4a", 0, 0, 0], ["Mn", "4c", 0.25, 0.25, 0.25], ["Fe", "4d", 0.75, 0.75, 0.75], ["Ga", "4b", 0.5, 0.5, 0.5]], "relaxed_in": "r²SCAN", "starting_structure": "a calculated one from the Open Quantum Materials Database"}, "ground_state": {"method": "r²SCAN", "program": "dft", "energy_above_hull_meV_per_atom": 104, "magnetic_order": "ferrimagnetic"}, "notes_on_the_results": {"notes": ["With 2% less and more volume (steps of 0.02 in ln V), and the shape and atoms relaxed, in the same magnetic order, the pressure changes by +2.97 and −2.69 GPa, which is a bulk modulus of 142 GPa.", "The integral of the spin density's size, which is 1.85 μB per atom, changes by −1.95% when squeezed and by +1.97% when stretched, so d ln m/d ln V is 0.98. The net moment changes by −0.037 and +0.041 μB per formula unit."]}, "run_times": {"this_property": ["r²SCAN relaxation in a fixed cell, 3 runs (4 atoms, 15×15×15 k-mesh, spin-polarised, 1 step): 7 to 18 s each on 16 vCPUs, summing to 41 s."]}}